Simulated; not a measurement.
{"formula": "K3NaTl2Br6", "space_group": "C2/m", "property": "electric field gradients and quadrupole couplings", "method": {"name": "r²SCAN+rVV10", "program": "dft", "known_error": "In our tests on 74 crystals, 83 quadrupole couplings of various elements lay typically 10% from the measured ones, and within 25% four times in five, though small ones can be far off."}, "notes": ["The gradients are for atoms at rest. Vzz is the tensor's principal value of largest size. A coupling is the size of eQVzz/h, for the isotope's tabulated quadrupole moment Q (Stone, IAEA, INDC(NDS)-0833, 2021). A site's number counts its element's sites in the structure's order.", "Spin–orbit coupling is left out, which can move the gradients at and beside Tl. In our tests it moved some heavy elements' by next to nothing, and Bi's in Bi₂Se₃ by over half.", "We haven't compared a gradient at Tl with measurement, so the known error doesn't cover it.", "The remaining notes are on the crystal's structure and ground state.", "Without spin–orbit coupling, the gap in r²SCAN+rVV10 of a halide of Tl or Pb is typically about 10% too narrow.", "With spin–orbit coupling a gap in r²SCAN+rVV10 is usually too narrow, so it needn't be nearer the real one than the gap without."], "caution": "Some of these results are doubtful; see the notes after them.", "structure": {"cell": {"a": 7.974, "b": 13.785, "c": 7.865, "beta": 109.82}, "sites": [["K", "2a", 0, 0, 0], ["K", "4g", 0, 0.3268, 0], ["Na", "2d", 0, 0.5, 0.5], ["Tl", "4h", 0, 0.1644, 0.5], ["Br", "4i", 0.2705, 0, 0.7468], ["Br", "8j", 0.2375, 0.3432, 0.7437]], "relaxed_in": "r²SCAN+rVV10", "starting_structure": "a calculated one from the Alexandria database"}, "values": {"sites": {"K1": {"Vzz_1e21_V_per_m2": 1.08, "asymmetry": 0.85, "isotope": "39K", "quadrupole_coupling_size_MHz": 1.58, "highest_NQR_line_MHz": 0.881}, "K2": {"Vzz_1e21_V_per_m2": -0.51, "asymmetry": 0.66, "isotope": "39K", "quadrupole_coupling_size_MHz": 0.739, "highest_NQR_line_MHz": 0.396}, "Na": {"Vzz_1e21_V_per_m2": -0.041, "asymmetry": 0.16, "isotope": "23Na", "quadrupole_coupling_size_MHz": 0.102, "highest_NQR_line_MHz": 0.051}, "Tl": {"Vzz_1e21_V_per_m2": 1.66, "asymmetry": 0.08}, "Br1": {"Vzz_1e21_V_per_m2": -0.75, "asymmetry": 0.19, "Vzz_axis": "at 51° to its shortest bond (to Na)", "isotope": "79Br", "quadrupole_coupling_size_MHz": 5.59, "highest_NQR_line_MHz": 2.81}, "Br2": {"Vzz_1e21_V_per_m2": -0.39, "asymmetry": 0.53, "Vzz_axis": "at 79° to its shortest bond (to Na)", "isotope": "79Br", "quadrupole_coupling_size_MHz": 2.89, "highest_NQR_line_MHz": 1.51}}}, "ground_state": {"method": "r²SCAN+rVV10", "program": "dft", "energy_above_hull_meV_per_atom": 26, "magnetic_order": "none"}, "notes_on_the_results": {"notes": ["By Löwdin's projections, Br1's p orbital along the axis of Vzz holds 1.88 electrons, and the two across it 1.87 each on average; Br2's p orbital along the axis of Vzz holds 1.86 electrons, and the two across it 1.88 each on average. These counts move charge from anions to cations, so they compare only between sites with like neighbours, and to about 0.03 electron. In our tests an imbalance of under 0.2 electron followed the gradient poorly.", "Where the asymmetry is near 1, Vzz's sign and axis say little."]}, "run_times": {"this_property": ["r²SCAN+rVV10 single point with electric field gradients (12 atoms, 96 k-points): 10 s on 16 vCPUs (Intel Xeon).", "r²SCAN+rVV10 single point (12 atoms, 96 k-points): 18 s on 16 vCPUs (Intel Xeon).", "Together these used 7.5 vCPU-minutes."]}}